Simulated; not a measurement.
{"formula": "Bi2MnPd3O8", "space_group": "P-1", "property": "Bader charges", "method": {"name": "r²SCAN+U (U = 1.7 eV on Mn), with Bader's analysis of the density", "program": "our DFT code", "known_error": "In our tests on over 100 crystals, our DFT code's and VASP's mean charges of an element differed by 0.01 e in the median, and by about 0.3 e at most, in perchlorates, where our DFT code's match a calculation with all the electrons."}, "notes": ["Sites are numbered by element in the order of the structure's list, and are given only where an element's atoms differ by 0.05 e or more.", "A Bader charge is not an oxidation state: in a salt it's usually smaller, and in an alloy it also counts how the atoms share the space.", "Our own script averages the atoms' charges, and gives any maximum of the density on a bond between two like atoms of a non-metal or metalloid to those atoms.", "Electrons between the atoms, as in an electride, count as an atom's unless the density has a maximum there.", "The values leave out spin–orbit coupling.", "The remaining notes are on the crystal's structure and ground state.", "r²SCAN+U can choose the wrong magnetic order, or give one to a crystal that really has none."], "caution": "The crystal's structure or ground state is in some doubt; see the notes after the results.", "values": {"mean_charges_e": {"Bi": 1.93, "Mn": 1.88, "Pd": 0.94, "O": -1.07}, "charges_of_unlike_sites_e": {"Pd1": 0.9, "Pd2": 0.95, "Pd3": 0.97, "O1": -1.13, "O2": -1.01, "O3": -1.03, "O4": -1.1}, "mean_basin_volumes_Å3": {"Bi": 18.1, "Mn": 7.4, "Pd": 14.3, "O": 11.2}}, "structure": {"cell": {"a": 5.608, "b": 6.016, "c": 6.442, "alpha": 114.08, "beta": 96.77, "gamma": 110.76}, "sites": [["Bi", "2i", 0.3554, 0.7413, 0.6474], ["Mn", "1a", 0, 0, 0], ["Pd", "1b", 0, 0, 0.5], ["Pd", "1c", 0, 0.5, 0], ["Pd", "1e", 0.5, 0.5, 0], ["O", "2i", 0.0226, 0.3732, 0.2484], ["O", "2i", 0.1316, 0.8971, 0.2201], ["O", "2i", 0.3397, 0.3593, 0.6462], ["O", "2i", 0.364, 0.1455, 0.9947]], "relaxed_in": "r²SCAN+U (U = 1.7 eV on Mn)", "starting_structure": "a guess, made by putting other elements into another crystal's structure, and relaxing or resizing it with learned potentials"}, "ground_state": {"method": "r²SCAN+U", "program": "our DFT code", "energy_above_hull_meV_per_atom": 0, "magnetic_order": "ferromagnetic"}, "notes_on_the_results": {"notes": ["The remaining notes are on the crystal's structure and ground state.", "The ground state's Fermi level lies about 0.4 eV below a gap of about 0.4 eV, with 1 hole between them for every 14 atoms.", "The crystal comes out as a metal with its U, which suits insulators: a U favours moments, and an order of charges or orbitals that would open a gap can be missed."]}, "run_times": {"this_property": ["Our DFT code, r²SCAN+U single point with Bader charges (14 atoms, 720 k-points, spin-polarised): 2.2 min on 16 vCPUs (AMD EPYC)."]}}